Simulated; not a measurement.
{"formula": "YOF", "space_group": "Pnma", "property": "surface energy and band edges", "of": {"face": "(2 0 1)", "termination": "F, with 2 O at 0.27 Å beneath it as cut"}, "method": {"name": "r²SCAN on a slab", "program": "dft"}, "notes": ["Those differ slightly, which adds to the error of any difference between the runs, and can by itself fail a check.", "The cut breaks 7.9 Y–O (2.23 to 2.24 Å) and 4.0 Y–F (2.34 Å) bonds per nm², for the two new faces together.", "The slab is bare and stoichiometric. A learned potential (PET-OMat) chose its cut and starting positions, from which r²SCAN relaxed it.", "The remaining notes are on the crystal's structure and ground state.", "The gap in r²SCAN is typically 20 to 30% too narrow, by our tests."], "caution": "Some of these results are doubtful; see the notes after them.", "values": {"surface_energy_J_per_m2": null, "ionisation_energy_eV": null, "electron_affinity_eV": null}, "structure": {"cell": {"a": 10.961, "b": 3.697, "c": 4.064}, "sites": [["Y", "4c", 0.1014, 0.25, 0.2467], ["O", "4c", 0.0165, 0.25, 0.7449], ["F", "4c", 0.2736, 0.25, 0.5884]], "relaxed_in": "r²SCAN", "starting_structure": "a calculated one from the Alexandria database", "slab": {"atoms": 48, "thickness_A": 13.1, "surface_cell": {"a": 3.7, "b": 13.65, "gamma": 90.0}}}, "ground_state": {"method": "r²SCAN", "program": "dft", "energy_above_hull_meV_per_atom": 19, "magnetic_order": "none"}, "notes_on_the_results": {"notes": ["More than 3.5 Å below the face, neighbouring atoms move 0.7 Å against each other as the slab relaxes, so it may no longer be a piece of this crystal. So its figures are unreliable, and none is given as a value.", "The remaining notes are on the crystal's structure and ground state.", "The crystal lies 19 meV per atom above another structure of this formula, a measured one (COD 2106385) in space group R-3m."], "on_the_method": {"known_error": "None applies, since it gives no value."}}, "run_times": {"this_property": ["The learned potential PET-OMat, first guess at the structure, which DFT may not use (12 atoms): 12 s on 4 vCPUs (Intel Xeon).", "The learned potential PET-OMat, screening and relaxations of candidate slabs, 3 runs (at most 128 atoms): from 83 s (1 face) to 3.7 min (14 faces) on 16 vCPUs, summing to 6.8 min.", "r²SCAN relaxation in a fixed cell (12 atoms, 20 k-points, cell with vacuum, 4 steps): 16 s on 4 vCPUs (AMD EPYC).", "r²SCAN relaxation in a fixed cell, 6 runs (cell with vacuum): from 15 s (24 atoms, 20 k-points, 6 steps) to 25 s (60 atoms, 10 k-points, 7 steps) on 16 vCPUs (AMD EPYC), summing to 2.0 min.", "r²SCAN single point, 8 runs: from 7 s (12 atoms, 90 k-points) to 35 s (24 atoms, 30 k-points, cell with vacuum) on 4 vCPUs (AMD EPYC), summing to 2.2 min.", "r²SCAN single point, 5 runs (12 k-points, cell with vacuum): from 11 s (36 atoms) to 24 s (60 atoms) on 16 vCPUs (AMD EPYC), summing to 94 s.", "r²SCAN single point with band energies, 3 runs (cell with vacuum): from 26 s (24 atoms, 30 k-points, bands at 39 k-points) to 44 s (60 atoms, 12 k-points, bands at 21 k-points) on 16 vCPUs (AMD EPYC), summing to 1.7 min.", "r²SCAN single point with band energies, 2 runs (12 atoms, bands at 1 k-point): 7 s (36 k-points) and 8 s (50 k-points) on 4 vCPUs (AMD EPYC).", "HSE06 single point (12 atoms, 36 k-points): 9 s on 16 vCPUs (AMD EPYC).", "HSE06 single point, 3 runs (cell with vacuum): from 27 s (12 atoms, 12 k-points) to 14 min (36 atoms, 8 k-points) on 16 vCPUs (AMD EPYC), summing to 27 min.", "Together these used 11 vCPU-hours.", "These runs were for 4 cuts of its faces together."]}}